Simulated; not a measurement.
{"formula": "Ba3MgTa2O9", "space_group": "P-3m1", "property": "relaxed structure and ground state", "method": {"name": "optB86b-vdW", "program": "VASP 6.6.1", "in_general": "The crystal is relaxed with density functional theory in VASP, a plane-wave PAW code, using optB86b-vdW, a nonlocal van der Waals functional, with spin. DFT starts from a learned potential's guess (PET-MAD or PET-OMat) where that lies near the starting structure, and from the starting structure too where the guess goes far. A few collinear magnetic orders are tried wherever a moment survives, and the relaxation keeps the starting symmetry unless such an order lowers it. All this is at 0 K, for perfectly ordered crystals, without zero-point energy, spin–orbit coupling or a Hubbard U. VASP gives the energies, forces and stresses, and our own optimiser moves the atoms and the cell, with the stress corrected for the finite cutoff."}, "values": {"volume_Å3_per_atom": 13.7, "density_g_per_cm3": 7.61, "formation_energy_eV_per_atom": -3.254, "band_gap_eV": 3.37, "least_direct_gap_eV": 3.54, "magnetic_order": "none"}, "structure": {"cell": {"a": 5.78, "c": 7.103}, "sites": [["Ba", "1a", 0, 0, 0], ["Ba", "2d", "1/3", "2/3", 0.3363], ["Mg", "1b", 0, 0, 0.5], ["Ta", "2d", "1/3", "2/3", 0.823], ["O", "3e", 0.5, 0, 0], ["O", "6i", 0.1712, 0.8288, 0.6745]], "relaxed_in": "optB86b-vdW", "starting_structure": "a measured one from the Crystallography Open Database", "before_relaxation": {"space_group": "P-3m1", "cell": {"a": 5.774, "c": 7.094}, "sites": [["Ba", "1a", 0, 0, 0], ["Ba", "2d", "1/3", "2/3", 0.335], ["Mg", "1b", 0, 0, 0.5], ["Ta", "2d", "1/3", "2/3", 0.8224], ["O", "3e", 0.5, 0, 0], ["O", "6i", 0.1708, 0.8292, 0.6748]]}}, "measured": ["Measured at an unlisted temperature: a = 5.774 Å and c = 7.094 Å (Lufaso, Chemistry of Materials, 2004; COD 4000400). The relaxed volume is 0.3% larger. In the measured cell, the relaxed fractional coordinates put every atom within 0.01 Å of its measured place."], "notes_on_the_results": {"notes": ["Relaxed Ba₃MgTa₂O₉: space group P-3m1, 15 atoms in the primitive cell, 13.70 Å³ per atom, 7.61 g/cm³", "Neighbours: Ba1 has 12 O (6 at 2.88 and 6 at 2.89 Å) [BaO₁₂ cuboctahedron]. Ba2 has 12 O (6 at 2.89, 3 at 2.90 and 3 at 2.91 Å) [BaO₁₂ cuboctahedron]. Mg has 6 O at 2.12 Å [MgO₆ octahedron]. Ta has 6 O (3 at 1.94 and 3 at 2.09 Å) [TaO₆ octahedron]. O1 has 2 Ta at 2.09 Å (180° apart) and 4 Ba (2 at 2.89 and 2 at 2.91 Å). O2 has 1 Ta at 1.94 Å, 1 Mg at 2.12 Å and 4 Ba (1 at 2.88, 2 at 2.89 and 1 at 2.90 Å). The shortest Ba–Ta distance is 3.46 Å and Ba–Mg 3.53 Å.", "Formation energy: −3.254 eV per atom, from bcc Ba (space group Im-3m), hcp Mg (space group P6_3/mmc), bcc Ta (space group Im-3m) and O₂ molecules.", "Magnetism: no moments survive from a start with parallel spins.", "Band gap (optB86b-vdW): 3.37 eV, indirect, from A to Γ. The least direct gap is 3.54 eV, at Γ."]}, "run_times": {"this_calculation": ["VASP, optB86b-vdW single point, 2 runs (15 atoms): 39 s (36 k-points, spin-polarised, light settings) and 79 s (5×5×5 k-mesh) on 32 vCPUs.", "The learned potential PET-OMat, finite-difference Hessian to precondition DFT's relaxation (15 atoms): 8 s on 4 vCPUs (AMD EPYC).", "VASP, optB86b-vdW relaxation (15 atoms, 36 k-points, 3 steps): 1.8 min on 32 vCPUs (Intel Xeon).", "VASP, optB86b-vdW single point with band energies (15 atoms, 4×4×4 k-mesh, bands at 46 k-points): 2.1 min on 32 vCPUs (AMD EPYC).", "Together these used 3.1 vCPU-hours."]}}